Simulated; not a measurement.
{"formula": "SrAg2Zn4", "space_group": "I4/mmm", "property": "optical response and colour of a metal", "method": {"name": "r²SCAN", "program": "dft", "known_error": "In our tests on 21 metals, its reflectance near 633 nm missed the measured one by 4 percentage points in the median, but by 19 to 28 in copper, TiN and AuAl₂, and in an earlier test by 38 in VN."}, "notes": ["The spectrum is that of independent particles, without local fields or spin–orbit coupling. The free electrons' damping isn't calculated, but taken as 0.1 eV. The transitions between bands are smeared by 0.1 eV, and their lifetimes, which would smooth peaks and dips, are left out.", "A reflectance is a flat surface's at normal incidence, and the colour is that of its mirror reflection in daylight. They and ε are means over polarisations. The film is free-standing and has that mean ε, and the sunlight is AM1.5G. The sphere is far smaller than the wavelength, and a value for a range is a mean over photon energy. The dip is the lowest clear local minimum from 390 to 750 nm, and its place is only rough.", "r²SCAN puts the filled d bands of Ag too high, so any transitions from them begin too low, in a true metal by some tenths of an eV.", "The lowest plasmon is taken as the first energy at which ε₁ rises through zero with an ε₂ under 2, or under 5 if that zero is sharp. The strongest peak of energy loss can lie far higher. Over 8 eV ε₁ often grazes zero, so the plasmon can be many eV wide, and another zero could have counted. Its energy hasn't been tested against measurement."], "values": {"unscreened_plasma_energy_of_free_electrons_eV": 5.27, "polarisation_of_plasmon_and_onset": "none, as they are those of the mean ε", "lowest_plasmon_eV": 10.75, "interband_onset_eV": null, "reflectance_percent": {"450 nm": 60, "550 nm": 53, "633 nm": 57, "650 nm": 60}, "permittivity_at_633_nm": {"ε1": -5.1, "ε2": 14}, "dip_in_reflectance": {"wavelength_nm": 580, "reflectance_percent": 50}, "interband_ε2": {"0.5 eV": 81, "0.75 eV": 47, "1 eV": 34, "1.25 eV": 31, "1.5 eV": 18, "2 eV": 14, "3 eV": 15, "5 eV": 3.3}, "plasmonic_quality_−ε1/ε2_at_633_nm": 0.36, "colour_CIELAB": {"L*": 78, "a*": 2, "b*": -6, "C*": 6}, "sunlight_absorbed_by_an_opaque_piece_percent": 34, "daylight_through_a_10_nm_film_percent": 26, "width_of_hyperbolic_range_eV": 0.0, "absorption_of_a_small_sphere_in_water_um2_per_um3": {"400 to 700 nm": 15, "700 to 1350 nm": 5.1}, "mean_interband_ε2_from_800_to_2500_nm": 38}, "structure": {"cell": {"a": 6.859, "c": 5.432}, "sites": [["Sr", "2a", 0, 0, 0], ["Ag", "4d", 0, 0.5, 0.25], ["Zn", "8h", 0.3145, 0.3145, 0]], "relaxed_in": "r²SCAN", "starting_structure": "a calculated one from the Alexandria database"}, "ground_state": {"method": "r²SCAN", "program": "dft", "energy_above_hull_meV_per_atom": 67, "magnetic_order": "none"}, "notes_on_the_results": {"notes": ["The free electrons' plasma energy is 5.27 eV (5.3 across c and 5.2 along c). With the transitions between bands, the lowest plasmon lies at 10.75 eV, where the mean ε₁ rises through zero and ε₂, with the free electrons' part, is 1.2.", "Up to 8 eV, the mean ε₂ of the transitions between bands has local peaks of 86 at 0.5 eV and 19 at 2.7 eV. It is already over 1 at 0.3 eV, the lowest energy that is looked at, so no onset is given. A clear window, in which it stays under 1 just above the plasmon, is looked for only where the plasmon lies under 5 eV.", "Between 0.5 and 5 eV, a small sphere of it in water absorbs with its most prominent peak at 2.04 eV, where its cross-section for each volume is 16 μm² per μm³ and ε is −2.7 + 11i for the polarisation that absorbs most. By 5 eV that cross-section has risen further, to 163. The sphere's plasmon needs ε₁ near −3.5 and a small ε₂.", "From 2.14 eV to 2.29 eV, ε₁ is negative for one polarisation and positive for another. But to count as hyperbolic it has to be larger in size than ε₂ in both, and no such range is 0.05 eV wide. Within that stretch it comes nearest at 2.24 eV, where ε is −0.94 + 20i across c and 0.71 + 15i along c."]}, "run_times": {"this_property": ["r²SCAN single point with independent-particle optics (7 atoms, 8×8×8 k-mesh, 93 bands, k·p interpolation between the k-points): 51 s on 4 vCPUs (AMD EPYC)."]}}